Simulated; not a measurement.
{"formula": "NdEr3S6", "space_group": "P2_1/m", "property": "point defect", "of": {"defect": "Er vacancy", "site": ["Er", "2e", 0.4412, 0.25, 0.3328]}, "method": {"name": "HSE06 supercell at one k-point, with the atoms held where r²SCAN left them after a search in PBEsol, and corrected for its size", "program": "VASP 6.6.1, with our DFT code for the band gap and the permittivities, and pydefect 0.10.1 for the correction"}, "notes": ["At a charge of −1 or above, the vacancy's holes can bond the anions around it in many ways. So further starting structures brought those anions together, or moved one towards the empty site. The most promising new structures, if any, were also relaxed in r²SCAN, and count where it finds them clearly lower. A still lower one isn't ruled out.", "Only the nearest neighbours are listed, so longer bonds may be left out.", "The remaining notes are on the crystal's structure and ground state.", "Nd and Er are calculated as trivalent, with their 4f electrons held in the core, so those moments and levels are left out. Their PAW files are pslibrary's, regenerated with an added f projector that was set by agreement with VASP.", "The gap in r²SCAN is typically 20 to 30% too narrow, by our tests."], "caution": "Some of these results are doubtful; see the notes after them.", "structure": {"cell": {"a": 10.992, "b": 3.952, "c": 11.262, "beta": 108.85}, "sites": [["Nd", "2e", 0.0492, 0.25, 0.1952], ["Er", "2e", 0.1614, 0.25, 0.5868], ["Er", "2e", 0.4412, 0.25, 0.3328], ["Er", "2e", 0.6801, 0.25, 0.0019], ["S", "2e", 0.1186, 0.25, 0.9635], ["S", "2e", 0.3944, 0.25, 0.5584], ["S", "2e", 0.4777, 0.25, 0.1117], ["S", "2e", 0.7343, 0.25, 0.7719], ["S", "2e", 0.8027, 0.25, 0.2513], ["S", "2e", 0.9182, 0.25, 0.5932]], "relaxed_in": "r²SCAN", "starting_structure": "a calculated one from the Materials Project"}, "values": {"host_band_gap_eV": 1.8, "stable_charges": null, "transition_levels": [{"charges": "+1/-1", "above_valence_band_eV": null, "below_conduction_band_eV": null}, {"charges": "-1/-3", "above_valence_band_eV": 1.11, "below_conduction_band_eV": 0.69}]}, "ground_state": {"method": "r²SCAN", "program": "our DFT code", "energy_above_hull_meV_per_atom": 0, "magnetic_order_without_4f_moments": "none"}, "notes_on_the_results": {"notes": ["Charges from +3 to −3 were calculated, in a supercell of 60 atoms whose images lie 11.0 Å apart. There, at one mean-value k-point, away from Γ, VASP relaxed 47 defect structures with PBEsol, and then, with r²SCAN, the best at each charge that the defect held. A relaxation stops, often at its first step in the second functional, once it is predicted to gain under 4 meV more in the first or 8 meV in the second, and that gain is counted. One that runs out of steps may have up to 50 meV left. The size correction (after Kumagai and Oba) uses a static permittivity of 14.3 to 16.9 by axis. Of three sites it is on the one that is lowest at a charge of −3, by 0.04 and 0.60 eV in PBEsol. Its other charges were started only there, and on another site its levels may differ.", "VASP then ran HSE06 on seven of the defect's structures and on the perfect cell, with the atoms held. Those are the states that were stable in r²SCAN or might become so, and the hybrid hasn't tested any other charge. The valence-band top is the perfect cell's highest level, moved by r²SCAN's step from its k-point to the true top, and the gap of 1.8 eV is HSE06's by our DFT code. The 4f electrons of Nd and Er are held in the core, so any band edge, level or trapping that they would bring is left out.", "As the Fermi level rises through the gap, the defect's charge seems to go from +1 to −1, then −3. (+1/−1) isn't settled: at a charge of 0, its hole might trap itself in so polar a crystal, and no distortion that would trap it was calculated. Whatever that state's energy, the charges +1 and −1 cross 0.81 eV above the valence-band top and 1.00 eV below the conduction-band bottom, so the acceptor level is at least that deep. The charge of +1 may not be stable at all, since the state at a charge of 0 may lie lower. (−1/−3) lies 1.11 eV above the valence-band top and 0.69 eV below the conduction-band bottom. It takes more than one electron at once (negative U), and there the charge −2 lies 0.35 eV higher.", "Counting from the valence-band top, the study from r²SCAN's energies, in the same gap, has (+1/−1) unsettled at 0.72 eV; (−1/−3) at 1.02 eV.", "At a charge of −3, its 6 nearest S (at first 2.65 to 2.75 Å away) move about 0.1 Å outwards. At a charge of −1, its 6 nearest S (at first 2.65 to 2.75 Å away) move by up to 0.2 Å outwards and 0.7 Å inwards, and two S have formed a bond of 2.10 Å. At a charge of +1, one S atom nearby moves 2.6 Å, into the empty site, and then has 2 S at 2.10 Å."], "on_the_method": {"known_error": "This sort of defect wasn't checked systematically, but donors' levels deeper than 0.1 eV were 0.3 eV from measured ones on average, and anion vacancies' 0.5 eV."}}, "run_times": {"this_property": ["Our DFT code, r²SCAN single point (20 atoms, 24 k-points): 19 s on 4 vCPUs (Intel Xeon).", "Our DFT code, HSE06 single point (20 atoms, 48 k-points): 1.9 min on 32 vCPUs (AMD EPYC).", "Our DFT code, r²SCAN single point with band energies (20 atoms, 48 k-points, bands at 4 k-points): 24 s on 4 vCPUs (Intel Xeon).", "Our DFT code, r²SCAN DFPT Γ-point phonons, permittivity and Born charges with their ground state (20 atoms, 48 k-points, 336-point k-mesh for the field's response in a reduced basis): 34 min on 16 vCPUs (Intel Xeon).", "pydefect, finite-size charge corrections, 64 runs: 1 to 3 s each on 4 vCPUs, summing to 2.5 min.", "Its runs, timed or not, include those on the perfect crystal, and the semilocal search for the defect's structures."]}}